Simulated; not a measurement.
{"formula": "BaBiCuTe3", "space_group": "P2_1/m", "property": "refractive index and optical absorption", "method": {"name": "r²SCAN+rVV10 by independent particles, moved to HSE06's gap, without excitons, local fields, phonons or spin–orbit coupling", "program": "dft", "known_error": "In our test on PbTe, whose gap spin–orbit coupling nearly closes, this method falsely made it a solar cell of 28% efficiency."}, "notes": ["If p, d or f levels of Bi and Te form a band edge, spin–orbit coupling mixes them, which can brighten a weak or forbidden transition, though not one that parity forbids, and can shrink the spread between polarisations.", "The onsets share the error of HSE06's gap. In our tests on 56 compounds of Tl, Pb or Bi, HSE06 without spin–orbit coupling missed the measured gap by 0.5 eV on average, and was usually too wide.", "Coordinates of k are in the reciprocal axes of the conventional cell.", "The remaining notes are on the crystal's structure and ground state.", "The ground state's two gaps alone don't show whether spin–orbit coupling has inverted the bands.", "r²SCAN+rVV10 puts Cu's and Ag's filled d levels too high, so such a compound's gap is typically 0.6 to 1.1 eV too narrow, and can close.", "With spin–orbit coupling a gap in r²SCAN+rVV10 is usually too narrow, unless the bands are inverted, so it needn't be nearer the real one than the gap without."], "caution": "Some of these results are doubtful; see the notes after them.", "values": {"refractive_index_at_long_wavelengths": 3.28, "electronic_permittivity": 10.8, "refractive_index_at_589_nm": 4.13, "refractive_index_at_589_nm_by_polarisation": {"at 26° from a": 3.77, "along b": 4.12, "at 39° from c": 4.46}, "birefringence_at_long_wavelengths": 0.198, "birefringence_at_589_nm": 0.693, "abbe_number": null, "onset_of_direct_absorption_at_1_per_μm_eV": 1.85, "onset_above_band_gap_eV": 0.63, "onset_of_direct_absorption_at_10_per_μm_eV": 2.3, "direct_absorption_at_589_nm_per_μm": 4.5, "efficiency_of_an_ideal_solar_cell_0.5_μm_thick_by_direct_absorption_percent": 17.9}, "structure": {"cell": {"a": 9.547, "b": 4.433, "c": 9.699, "beta": 103.61}, "sites": [["Ba", "2e", 0.1769, 0.25, 0.2478], ["Bi", "2e", 0.6645, 0.25, 0.1499], ["Cu", "2e", 0.0662, 0.25, 0.5709], ["Te", "2e", 0.1113, 0.25, 0.8649], ["Te", "2e", 0.5574, 0.25, 0.8187], ["Te", "2e", 0.7875, 0.25, 0.4751]], "relaxed_in": "r²SCAN+rVV10", "starting_structure": "a calculated one from the Alexandria database"}, "ground_state": {"method": "r²SCAN+rVV10", "program": "dft", "energy_above_hull_meV_per_atom": 31, "magnetic_order": "none"}, "notes_on_the_results": {"notes": ["Spin–orbit coupling takes much of HSE06's gap, so this spectrum, which lacks it, may be far from the real one.", "Every transition is moved up by 0.49 eV, which makes the least direct gap 1.28 eV, as in HSE06. The band gap in HSE06 is 1.22 eV, and without phonons nothing is absorbed between the two.", "The transition across r²SCAN+rVV10's least direct gap, at the zone-boundary point k = (0.5, 0, 0), is forbidden or nearly so: its Kane energy 2|p|²/m is under 0.01 eV. The first transition at that point whose mean Kane energy is 1 eV or more lies 1.13 eV higher.", "Direct absorption that is under 1 per μm, but can still matter in a thick piece, begins at the least direct gap of 1.28 eV.", "Some polarisation reaches 1 per μm at 1.80 eV, and at 1.96 eV all of them do, a spread of 0.16 eV. The first polarisation lies along b and the last at 35° from c, 90° apart.", "Up to 8 eV, the mean ε₂, smoothed, has a peak of 21 at 3.6 eV.", "Light of 589 nm lies above the direct gap, so the index there is the real part of a complex one, which we haven't tested and which can change fast with the wavelength. The mean index rises by 0.6714 from 656 to 486 nm, for an Abbe number of 4.7, which doesn't count, since the crystal absorbs at or near those wavelengths.", "Sunlight (AM1.5G) offers 39.1 mA/cm² above the band gap of 1.22 eV, of which a film 500 nm thick on a mirror, with no reflection at its front, absorbs 21.5 by direct transitions. With only the radiative loss of a perfect absorber with that gap, a film's efficiency would be 17.9%.", "Spin–orbit coupling, which is left out, narrows the least direct gap by 0.79 eV, and may move the onsets by as much. The absorption at 589 nm could then be much stronger. A solar cell's efficiency could be far from this one.", "Spin–orbit coupling may invert these bands, which would make this spectrum's edge false."]}, "run_times": {"this_property": ["HSE06 single point with band energies (12 atoms, 48 k-points, bands at 2 k-points): 32 s on 32 vCPUs (AMD EPYC).", "HSE06 single point (12 atoms, 48 k-points): 75 s on 32 vCPUs (AMD EPYC).", "r²SCAN+rVV10 single point with independent-particle optics, 2 runs (12 atoms, 80 k-points): 26 s (1 k-point for the optics, 31 empty bands) and 6.2 min (79 empty bands) on 16 vCPUs (AMD EPYC).", "Together these used 2.7 vCPU-hours."]}}